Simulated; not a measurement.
{"property": "XPS core-level shifts at a defect", "host": "bulk hexagonal BN", "formula": "BN", "space_group": "P6_3/mmc", "defect": "Mg on a site of B next to a vacancy of N", "symbol": "Mg_B–v_N(0)", "charge": 0, "series": ["Core-level shifts of Mg in bulk hexagonal BN", "Core-level shifts of the host's atoms around a guest on a site of B next to a vacancy of N in bulk hexagonal BN"], "method": "Every value is calculated by DFT, and not measured, in the plane-wave PAW program VASP 6.6.1. The cell has 168 sites, on the measured lattice (Wyckoff, Crystal Structures, volume 1, 1963), with one mean-value k-point, a cutoff of 410 eV and the PAW files B_GW, Mg_GW and N. The start is the lowest state of this charge in an earlier search of many sites, shapes and spins, in r²SCAN and HSE06. Its relaxation is in the meta-GGA r²SCAN, as a closed shell. That state's bonds, charges and core levels are used to choose at most three atoms, within 5.5 Å of the defect. On that structure, r²SCAN, the screened hybrid HSE06 and the GGA PBEsol give each one's binding energy as the difference of two total energies (ΔSCF), without and with a whole core hole. Its electron leaves the cell, the valence electrons relax, and the atoms and the other core electrons are held. The hole has no spin, and there is no spin–orbit coupling. Such an energy holds a constant of the PAW file, so only its shift is given, from a reference in the same supercell. Our own code aligns each cell with the perfect one by its far atoms' core levels, and takes out the potential of a charged defect's images, as Kumagai and Oba's point charges (Phys. Rev. B 89, 195205) in the crystal's calculated static permittivity. Bader charges are from critic2, with the smooth valence density summed in the whole density's basins, so they can differ from all-electron ones. The warm-ups start from neutral atoms' density, which in a charged cell draws a harmless warning from VASP's mixer (BRMIX).", "definitions": "A positive shift is to a higher binding energy. It's that between two peaks of one sample, with one Fermi level, in the limit of few defects. A defect that moves the Fermi level also moves all the peaks together, which isn't counted. A charged defect's own potential is counted, with no screening by free carriers or by a nearby defect of the other sign. The initial-state part is from the Kohn–Sham core level in the ground state, and the screening part is the rest, which is negative where the electrons screen the hole better than at the reference. The final state is the one that an SCF with a closed shell reached, and there are no satellites, widths or intensities. Few atoms lie beside a dilute defect, so a shift doesn't show that its peak could be seen. A small v is a vacancy.", "lab_check": "This method missed its lab check, whose mark was a mean miss of 25%. On 36 shifts of a host's atom with one or two known bonds changed, r²SCAN's mean miss was 0.63 eV, or 56% of the measured shifts' mean size (59% in HSE06 and 52% in PBEsol). Of the 34 that were measured at 0.3 eV or more, it gave 33 the right sign and 1 almost no shift, but it gave the smaller shift of Si–H in silicon the wrong sign. All are lines of O, C, Si, Ge or As, so no metal's line was checked, and none was measured at a lone defect in a bulk crystal. They are of the same bond at a surface, at an interface or in a film, where its strain, screening and charge differ. Our shift was too large in 13 of the 14 where our defect was charged (mostly O–H), and too small in 15 of the 22 where it was neutral. On 6 shifts between two forms of a guest, mostly in heavily doped or implanted samples, r²SCAN's mean miss was 2.55 eV (89%), with every sign right. Most of that miss is from two shifts in SiO₂ between forms of opposite charge, which it made about 2.5 times too large.", "known_error": "In our tests in r²SCAN, a cell about twice as large moved 35 shifts at 16 charged defects by a mean 0.02 eV (1.5% of their mean size) and at most 0.08, and 12 shifts at 6 neutral ones by a mean 0.04 eV (6%) and at most 0.15, at a deep defect in silicon. A cutoff of 600 eV with harder PAW files for the light elements moved 20 shifts by a mean 0.01 eV (0.7%). Like atoms' core levels in the perfect cells differ by up to 0.04 eV, and mostly by under 0.01, so a shift of under 0.1 eV means little. Searching 61 defects again, with three times the random moves, found a lower state at 7 of their 183 stable charges (4%).", "notes": ["Any electrons in the empty site are counted in its neighbours' Bader charges, and can be shared out unevenly among like atoms, so only their sum is reliable.", "In our test on one pair of gas molecules, the frozen core of this PAW file for Mg made the Mg 2p shift 13% larger than all-electron ΔSCF's in PySCF.", "In our test on one pair of gas molecules, the frozen core of this PAW file for B made the B 1s shift 7% larger than all-electron ΔSCF's in PySCF."], "lines": [{"line": "Mg 2p", "atom": "Mg1", "which": "the defect's own Mg", "neighbours_in_r²SCAN": "3 N at 1.90 to 2.29 Å and 2 B at 2.44 Å", "Bader_charge_in_r²SCAN_e": 1.6, "against": "the line of Mg_B(-1) in the same crystal", "shift_eV": {"r²SCAN": 1.91, "HSE06": 1.95, "PBEsol": 1.82}, "agreement_between_methods": "The three methods agree on the sign. They span 0.13 eV, or 7% of their mean size.", "parts_in_r²SCAN_eV": {"initial_state": 1.96, "screening": -0.05}, "alignment_and_images_included_in_r²SCAN_eV": 0.62, "reference_sites_in_r²SCAN": [{"neighbours": "4 N at 1.88 to 2.23 Å", "Bader_charge_e": 1.6}]}, {"line": "N 1s", "atom": "N4", "which": "the N whose bonds the defect changes most, or one of several such, which is on or near a site of its own, 1.9 Å from the nearest part of the defect", "neighbours_in_r²SCAN": "2 B at 1.37 to 1.40 Å and 1 Mg at 1.90 Å", "Bader_charge_in_r²SCAN_e": -2.2, "against": "the line of N in the perfect crystal", "shift_eV": {"r²SCAN": -2.39, "HSE06": -2.42, "PBEsol": -2.29}, "agreement_between_methods": "The three methods agree on the sign. They span 0.13 eV, or 5% of their mean size.", "parts_in_r²SCAN_eV": {"initial_state": -2.3, "screening": -0.09}, "alignment_and_images_included_in_r²SCAN_eV": -0.01, "reference_sites_in_r²SCAN": [{"neighbours": "3 B at 1.45 Å", "Bader_charge_e": -2.22}]}, {"line": "B 1s", "atom": "B2", "which": "the B whose bonds the defect changes most, or one of several such, which is on or near a site of its own, 1.4 Å from the nearest part of the defect", "neighbours_in_r²SCAN": "2 N at 1.42 to 1.46 Å", "Bader_charge_in_r²SCAN_e": 1.44, "against": "the line of B in the perfect crystal", "shift_eV": {"r²SCAN": -0.02, "HSE06": 0.11, "PBEsol": 0.06}, "agreement_between_methods": "The three methods don't settle the sign, as at least one is within 0.1 eV of zero. They span 0.13 eV.", "parts_in_r²SCAN_eV": {"initial_state": 0.91, "screening": -0.93}, "alignment_and_images_included_in_r²SCAN_eV": -0.01, "reference_sites_in_r²SCAN": [{"neighbours": "3 N at 1.45 Å", "Bader_charge_e": 2.22}]}], "structure_in_r²SCAN": {"shape": "One Mg lies 0.98 Å from a 3-fold site of B, with 3 N at 1.90 to 2.29 Å and 2 B at 2.44 Å. A 3-fold site of N is empty, 1.48 Å from the Mg.", "largest_force_eV_per_Å": 0.03, "nearest_and_most_shifted_atoms": {"columns": "atom, x, y and z (Å from the defect's middle), Bader charge (e), and initial-state shift (eV; B 1s, Mg 2p and N 1s) from its own site in the perfect crystal, or for one of the defect's own atoms from its reference", "rows": ["Mg1 -0.001 -0.574 -0.469 +1.60 +1.96", "B2 -1.190 1.348 0.454 +1.44 +0.91", "B3 1.195 1.348 0.452 +1.44 +0.91", "N4 1.368 -1.649 0.295 -2.20 -2.30", "N5 -1.361 -1.648 0.313 -2.20 -2.30", "N6 0.004 -0.860 -2.741 -2.27 +0.93", "N7 -2.428 0.579 0.454 -2.20 +0.44", "N8 2.434 0.578 0.451 -2.20 +0.43", "N9 -1.235 2.763 0.489 -2.24 +0.33", "N10 1.241 2.763 0.488 -2.24 +0.33", "B11 0.004 0.598 -2.900 +2.20 +0.56", "B12 -2.517 -0.919 0.454 +2.21 -0.81", "B13 2.522 -0.919 0.445 +2.21 -0.81", "B14 -1.266 -1.602 -2.847 +2.21 +0.48", "B15 1.274 -1.602 -2.845 +2.21 +0.48", "B16 -1.275 -3.038 0.417 +2.22 -0.96", "B17 1.282 -3.038 0.410 +2.22 -0.96"]}, "references": {"Mg_B(-1)": "One Mg lies between the sites, with 4 N at 1.88 to 2.23 Å. A 3-fold site of B is empty, 1.11 Å from the Mg."}, "primitive_cell_Å": ["2.5040 0.0000 0.0000", "-1.2520 2.1685 0.0000", "0.0000 0.0000 6.6610"], "supercell_matrix": [[-2, 3, -1], [-2, 3, 1], [5, 3, -1]], "nearest_image_Å": 12.8}, "run_times": ["r²SCAN relaxation in VASP, with core levels and a triplet's single point, 2 runs (167 to 168 atoms): 529 to 1,703 s each on 16 vCPUs (AMD EPYC).", "r²SCAN relaxation of the perfect cell in VASP, with core levels (168 atoms): 107 s on 16 vCPUs (AMD EPYC).", "r²SCAN single point in VASP, and its Bader charges in critic2, 3 runs (167 to 168 atoms): 129 to 213 s each on 16 vCPUs (AMD EPYC).", "r²SCAN single points without a core hole and with each, in VASP, from a semilocal warm-up, 4 runs (167 to 168 atoms): 430 to 498 s each on 16 vCPUs (AMD EPYC, Intel Xeon).", "HSE06 single point without a core hole, in VASP, from a semilocal warm-up, 3 runs (167 to 168 atoms): 558 to 599 s each on 16 vCPUs (AMD EPYC, Intel Xeon).", "HSE06 single point with a core hole, in VASP, from a semilocal warm-up, 6 runs (167 to 168 atoms): 361 to 644 s each on 16 vCPUs (AMD EPYC, Intel Xeon).", "PBEsol single points without a core hole and with each, in VASP, from a semilocal warm-up, 4 runs (167 to 168 atoms): 134 to 169 s each on 16 vCPUs (AMD EPYC, Intel Xeon).", "PBEsol single point without a core hole, in VASP, from a semilocal warm-up (168 atoms): 57 s on 16 vCPUs (AMD EPYC)."]}